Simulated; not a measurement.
{"formula": "Sc2CrB6", "space_group": "Pbam", "property": "surface energy and work function", "of": {"face": "(0 1 0)", "termination": "half a plane of B, with half a plane of B at 0.61 Å and B at 1.04 Å beneath it as cut"}, "method": {"name": "r²SCAN on a slab", "program": "dft", "known_error": "In our r²SCAN tests on four faces of Fe and Ni, work functions were 0.25 to 1.0 eV too low, and Fe's mean surface energy matched measurement; other magnets' are untested."}, "notes": ["The slab was started in the crystal's magnetic order, and no other was tried at the face.", "The surface stress is rough: in our test on one face of a metal, it went from 0.8 to 1.9 N/m with the mesh and the thickness.", "The moments are sizes, for each element's outermost atoms, however deep those lie. Each is within a sphere whose radius is about 0.4 of its atom's shortest bond, so a change in that bond at the face changes the value by that alone.", "The cut isn't flat, but goes round some atoms.", "The cut breaks 46.6 Sc–B (2.47 to 2.69 Å), 13.3 Sc–Sc (3.08 to 3.69 Å), 10.0 B–B (1.74 to 1.78 Å) and 6.7 Sc–Cr (2.99 Å) bonds per nm², for the two new faces together.", "The slab is bare and stoichiometric. A learned potential (PET-OMat) chose its cut and starting positions, from which r²SCAN relaxed it. A reconstruction may have been missed, and no other thickness was tried.", "The remaining notes are on the crystal's structure and ground state.", "r²SCAN puts the magnetic metals Cr, Fe and Co too low in energy beside many of their compounds, so one that has been made can seem unstable, most of all where that element is among its competing phases.", "r²SCAN can give a metal moments that are too large, or that the real one lacks, and can choose the wrong order."], "caution": "The crystal's structure or ground state is in some doubt; see the notes after the results.", "structure": {"cell": {"a": 8.892, "b": 11.168, "c": 3.38}, "sites": [["Sc", "4g", 0.0572, 0.1299, 0], ["Sc", "4g", 0.1779, 0.4146, 0], ["Cr", "4g", 0.1405, 0.6804, 0], ["B", "4h", 0.0197, 0.2884, 0.5], ["B", "4h", 0.0533, 0.5653, 0.5], ["B", "4h", 0.0991, 0.9727, 0.5], ["B", "4h", 0.1306, 0.8172, 0.5], ["B", "4h", 0.2056, 0.237, 0.5], ["B", "4h", 0.2485, 0.0796, 0.5]], "relaxed_in": "r²SCAN", "starting_structure": "a measured one from the Crystallography Open Database", "slab": {"atoms": 72, "thickness_A": 11.2, "surface_cell": {"a": 3.38, "b": 17.78, "gamma": 90.0}}}, "values": {"surface_energy_J_per_m2": 3.27, "work_function_eV": 4.41, "tensile_surface_stress_averaged_over_directions_N_per_m": 0.9, "outer_atoms_move_out_from_slab_middle_A": {"B": -0.27}, "moment_within_spheres_of_topmost_atoms_μB": {"Cr": 1.18}, "their_moment_within_spheres_in_the_crystal_μB": {"Cr": 1.59}}, "ground_state": {"method": "r²SCAN", "program": "dft", "energy_above_hull_meV_per_atom": 1, "magnetic_order": "antiferromagnetic", "kind_of_order_is_decided_in_this_method": false}, "notes_on_the_results": {"notes": ["The remaining notes are on the crystal's structure and ground state.", "The magnetic order is undecided, since the lowest states are too close to rank with confidence."]}, "run_times": {"this_property": ["The learned potential PET-OMat, first guess at the structure, which DFT may not use (72 atoms): 15 s on 4 vCPUs (AMD EPYC).", "The learned potential PET-OMat, screening and relaxations of candidate slabs, 5 runs: from 18 s (at most 96 atoms) to 6.3 min (at most 200 atoms, 3 faces) on 16 vCPUs (AMD EPYC), summing to 13 min.", "r²SCAN relaxation in a fixed cell, 4 runs (spin-polarised, cell with vacuum): from 2.7 min (72 atoms, 33 k-points, 7 steps) to 12 min (144 atoms, 22 k-points, 5 steps) on 16 vCPUs (AMD EPYC), summing to 22 min.", "r²SCAN single point, 7 runs (spin-polarised): from 2.2 min (72 atoms, 320 k-points) to 11 min (144 atoms, 48 k-points, cell with vacuum) on 16 vCPUs (AMD EPYC), summing to 32 min.", "Together these used 18 vCPU-hours.", "These runs were for 4 cuts of its faces together."]}}